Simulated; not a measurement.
{"formula": "La2MgNiO6", "space_group": "C2/m", "property": "electronic permittivity and Born charges", "method": {"name": "HSE06 perturbation theory, with the ions held, on the structure from r²SCAN+U (U = 2.4 eV on Ni)", "program": "dft", "known_error": "In our tests of HSE06 on 19 crystals without moments, the electronic permittivity was typically 2% from the measured one, and at worst 35% too low."}, "notes": ["The indices and the reflectance, at normal incidence, hold well below the gap and above the vibrations, and the polarisability is by Clausius and Mossotti's relation. A single permittivity is a mean over directions, and the single index and the reflectance follow from the mean electronic permittivity. The principal indices are listed lowest first, and the birefringence is their spread.", "Tensors have x along a and y in the plane of a and b, and a Born tensor is that of the atom at its site's listed position, with a row for each direction of the field. An element's sites are numbered in the structure's order.", "The structure's stability wasn't tested in HSE06.", "The remaining notes are on the crystal's structure and ground state.", "In a compound of low-spin Fe, Co or Ni without moments, the gap in r²SCAN+U can be too wide as well as too narrow."], "values": {"electronic_permittivity": 5.33, "refractive_index": 2.31, "principal_refractive_indices": [2.302, 2.303, 2.324], "birefringence": 0.022, "reflectance_below_the_gap": 0.157, "electronic_polarisability_Å3_per_formula_unit": 16.1, "electronic_permittivity_tensor": [[5.37, 0, -0.05], [0, 5.3, 0], [-0.05, 0, 5.34]], "born_charges_e": [{"site": "La", "mean": 4.27, "tensor": [[4.24, 0, 0.04], [0, 4.21, 0], [-0.39, 0, 4.35]]}, {"site": "Mg", "mean": 2.86, "tensor": [[2.82, 0, -0.46], [0, 2.88, 0], [0.39, 0, 2.9]]}, {"site": "Ni", "mean": 2.3, "tensor": [[2.37, 0, -0.13], [0, 2.22, 0], [0.15, 0, 2.31]]}, {"site": "O1", "mean": -2.3, "tensor": [[-2.31, 0, -0.4], [0, -1.87, 0], [-0.39, 0, -2.72]]}, {"site": "O2", "mean": -2.27, "tensor": [[-2.26, 0.37, 0.33], [0.39, -2.45, -0.25], [0.25, -0.24, -2.11]]}]}, "structure": {"cell": {"a": 9.404, "b": 5.417, "c": 5.49, "beta": 125.39}, "sites": [["La", "4i", 0.2491, 0, 0.7461], ["Mg", "2a", 0, 0, 0], ["Ni", "2d", 0, 0.5, 0.5], ["O", "4i", 0.2603, 0, 0.2005], ["O", "8j", 0.032, 0.2585, 0.2935]], "relaxed_in": "r²SCAN+U (U = 2.4 eV on Ni)", "starting_structure": "a calculated one from the Alexandria database"}, "ground_state": {"method": "r²SCAN+U", "program": "dft", "energy_above_hull_meV_per_atom": 0, "magnetic_order": "none"}, "run_times": {"this_property": ["HSE06 single point (10 atoms, 48 k-points): 17 s on 16 vCPUs (Intel Xeon).", "HSE06 DFPT permittivity and Born charges with their ground state (10 atoms, 48 k-points, further k-points of its own for the field's response): 69 s on 16 vCPUs (Intel Xeon).", "Together these used 23 vCPU-minutes."]}}